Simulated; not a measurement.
{"series": "CH3CCCCH3* → CH3CCCCH2* + H*, on the clean faces of conductors", "what_changes": "the face", "about": "These values are gathered from the members' own records, and the series may have further members that aren't given here. A pair of members is compared in the methods that have both. The methods disagree on it if two put it in opposite orders, each by more than any stated margin, and it's otherwise too close to tell if one is within that margin. Signs are counted likewise. A percentage is null where the mean size is within the margin. Agreement between methods doesn't show that they're right.", "quantities": [{"quantity": "the reaction's energy, in eV", "methods_and_checks": ["Plane-wave PAW DFT. rev-vdW-DF2 made the structures and vibrations, from starts that learned potentials proposed, and r²SCAN+rVV10, optB88-vdW and RPBE are single points on those structures. optB88-vdW is close kin to rev-vdW-DF2, so their agreement shows little, and RPBE has no dispersion, so it binds large fragments too weakly. A star marks what is adsorbed. Each fragment is alone in its cell on a clean face, where a film that grows is crowded and rough. Energies are electronic, with no zero-point energy unless they say so. Against 9 binding energies of H, O and small molecules on Ru, Rh and Ir, derived from measurements, the mean absolute error was 0.33 eV (29% of the mean size) in rev-vdW-DF2, 0.49 (43%) in r²SCAN+rVV10, 0.33 (29%) in optB88-vdW and 0.29 (25%) in RPBE. In rev-vdW-DF2, all of them were too strong. RPBE's error is mostly that of NH₃ and two alkanes, which it binds too weakly or not at all. In rev-vdW-DF2, 7 differences between them of over 0.2 eV (0.61 on average) were 25% off, and 100% had the right sign. So rev-vdW-DF2 missed our pass mark (0.2 eV and 25%, with differences under 50% off and 85% right in sign). Trends between faces are barely tested. No measured case had a halogen, a precursor or a large ligand, or was on Mo or a compound."], "members": [{"member": "CoSi₂(110)", "rev-vdW-DF2": 0.08, "r²SCAN+rVV10": -0.12, "optB88-vdW": 0.07, "RPBE": 0.29}, {"member": "Mo(110)", "rev-vdW-DF2": -0.1, "r²SCAN+rVV10": -0.15, "optB88-vdW": -0.08, "RPBE": -0.01}, {"member": "RhAl(110)", "rev-vdW-DF2": -0.05, "r²SCAN+rVV10": -0.15, "optB88-vdW": 0.05, "RPBE": -0.06}], "agreement": {"margin": 0.05, "all methods but RPBE": {"on_each_member's_sign": {"agree": 1, "disagree": 1, "too_close_to_tell": 1}, "on_each_pair's_order": {"agree": 0, "disagree": 0, "too_close_to_tell": 3}}, "all methods": {"on_each_member's_sign": {"agree": 0, "disagree": 1, "too_close_to_tell": 2}, "on_each_pair's_order": {"agree": 0, "disagree": 0, "too_close_to_tell": 3}}, "r²SCAN+rVV10 against rev-vdW-DF2": {"on_each_member's_sign": {"agree": 1, "disagree": 1, "too_close_to_tell": 1}, "on_each_pair's_order": {"agree": 0, "disagree": 0, "too_close_to_tell": 3}, "mean_difference": -0.117, "mean_absolute_difference_as_percent_of_the_mean_size": 152.2, "mean_absolute_difference_in_changes_between_members_as_percent_of_their_mean_size": 83.3}, "optB88-vdW against rev-vdW-DF2": {"on_each_member's_sign": {"agree": 2, "disagree": 0, "too_close_to_tell": 1}, "on_each_pair's_order": {"agree": 1, "disagree": 0, "too_close_to_tell": 2}, "mean_difference": 0.0367, "mean_absolute_difference_as_percent_of_the_mean_size": 56.5, "mean_absolute_difference_in_changes_between_members_as_percent_of_their_mean_size": 61.1}, "RPBE against rev-vdW-DF2": {"on_each_member's_sign": {"agree": 1, "disagree": 0, "too_close_to_tell": 2}, "on_each_pair's_order": {"agree": 2, "disagree": 0, "too_close_to_tell": 1}, "mean_difference": 0.0967, "mean_absolute_difference_as_percent_of_the_mean_size": 134.8, "mean_absolute_difference_in_changes_between_members_as_percent_of_their_mean_size": 122.2}}}, {"quantity": "the barrier, as the rise from the reactants to the highest of them, the top and the products, in eV", "methods_and_checks": ["Plane-wave PAW DFT. rev-vdW-DF2 made the structures and vibrations, from starts that learned potentials proposed, and r²SCAN+rVV10, optB88-vdW and RPBE are single points on those structures. optB88-vdW is close kin to rev-vdW-DF2, so their agreement shows little, and RPBE has no dispersion, so it binds large fragments too weakly. A star marks what is adsorbed. Each fragment is alone in its cell on a clean face, where a film that grows is crowded and rough. Energies are electronic, with no zero-point energy unless they say so. Against 15 barriers of small molecules on Ru, Rh, Ir and NiAl, derived from measurements (three are those of functionals that match molecular beams, one of them RPBE), the mean absolute error was 0.41 eV (46% of the mean size) in rev-vdW-DF2, 0.50 (55%) in r²SCAN+rVV10, 0.35 (39%) in optB88-vdW and 0.16 (18%) in RPBE. On average rev-vdW-DF2 put the 7 from the gas 0.56 eV (77%) too low, the 5 splittings on the surface 0.29 eV (31%) too low and the 3 recombinations 0.28 eV (22%) too high. In rev-vdW-DF2, 29 differences between them of over 0.2 eV (0.87 on average) were 58% off, and 86% had the right sign. So rev-vdW-DF2 missed our pass mark (0.2 eV and 25%, with differences under 50% off and 85% right in sign). RPBE met it. Trends between faces are barely tested. No measured case had a halogen, a precursor or a large ligand, or was on Mo or a silicide."], "members": [{"member": "CoSi₂(110)", "rev-vdW-DF2": 0.54, "r²SCAN+rVV10": 0.38, "optB88-vdW": 0.65, "RPBE": 0.95}, {"member": "Mo(110)", "rev-vdW-DF2": 0.6, "r²SCAN+rVV10": 0.62, "optB88-vdW": 0.67, "RPBE": 0.68}, {"member": "RhAl(110)", "rev-vdW-DF2": 0.73, "r²SCAN+rVV10": 0.72, "optB88-vdW": 0.82, "RPBE": 0.9}], "agreement": {"margin": 0.05, "all methods but RPBE": {"on_each_member's_sign": {"agree": 3, "disagree": 0}, "on_each_pair's_order": {"agree": 2, "disagree": 0, "too_close_to_tell": 1}}, "all methods": {"on_each_member's_sign": {"agree": 3, "disagree": 0}, "on_each_pair's_order": {"agree": 1, "disagree": 1, "too_close_to_tell": 1}}, "r²SCAN+rVV10 against rev-vdW-DF2": {"on_each_member's_sign": {"agree": 3, "disagree": 0}, "on_each_pair's_order": {"agree": 3, "disagree": 0}, "mean_difference": -0.05, "mean_absolute_difference_as_percent_of_the_mean_size": 10.2, "mean_absolute_difference_in_changes_between_members_as_percent_of_their_mean_size": 94.7}, "optB88-vdW against rev-vdW-DF2": {"on_each_member's_sign": {"agree": 3, "disagree": 0}, "on_each_pair's_order": {"agree": 2, "disagree": 0, "too_close_to_tell": 1}, "mean_difference": 0.09, "mean_absolute_difference_as_percent_of_the_mean_size": 14.4, "mean_absolute_difference_in_changes_between_members_as_percent_of_their_mean_size": 21.1}, "RPBE against rev-vdW-DF2": {"on_each_member's_sign": {"agree": 3, "disagree": 0}, "on_each_pair's_order": {"agree": 1, "disagree": 1, "too_close_to_tell": 1}, "mean_difference": 0.22, "mean_absolute_difference_as_percent_of_the_mean_size": 35.3, "mean_absolute_difference_in_changes_between_members_as_percent_of_their_mean_size": 173.7}}}]}